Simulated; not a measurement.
{"formula": "GeSi7", "space_group": "P-43m", "property": "point defect", "of": {"defect": "In on Ge's site"}, "method": {"name": "HSE06 supercell at one k-point, with the atoms held where r²SCAN left them after a search in PBEsol, and corrected for its size", "program": "VASP 6.6.1, with our DFT code for the band gap and the permittivities, and pydefect 0.10.1 for the correction", "known_error": "Only two deep acceptors' levels were checked, which were 0.06 and 0.13 eV deeper than measured."}, "notes": ["Only the nearest neighbours are listed, so longer bonds may be left out.", "A shallow level's depth isn't the hybrid's own, since the model takes its mass and permittivity from the study in r²SCAN."], "structure": {"cell": {"a": 5.469}, "sites": [["Ge", "1a", 0, 0, 0], ["Si", "3c", 0, 0.5, 0.5], ["Si", "4e", 0.2525, 0.2525, 0.2525]], "relaxed_in": "r²SCAN", "starting_structure": "a calculated one from the Materials Project"}, "values": {"host_band_gap_eV": 0.97, "stable_charges": [0, -1], "transition_levels": [{"charges": "0/-1", "above_valence_band_eV": 0.05, "below_conduction_band_eV": 0.92, "kind": "shallow acceptor"}]}, "ground_state": {"method": "r²SCAN", "program": "our DFT code", "energy_above_hull_meV_per_atom": 4, "magnetic_order": "none"}, "notes_on_the_results": {"notes": ["Charges from +3 to −1 were calculated, in a supercell of 48 atoms whose images lie 9.5 Å apart. There, at one mean-value k-point, away from Γ, VASP relaxed 14 defect structures with PBEsol, and then, with r²SCAN, the best at each charge that the defect held. A relaxation stops, often at its first step in the second functional, once it is predicted to gain under 4 meV more in the first or 8 meV in the second, and that gain is counted. One that runs out of steps may have up to 50 meV left. The size correction (after Kumagai and Oba) uses a static permittivity of 12.0.", "VASP then ran HSE06 on two of the defect's structures and on the perfect cell, with the atoms held. Those are the states that were stable in r²SCAN or might become so, and the hybrid hasn't tested any other charge. The valence-band top is the perfect cell's highest level, moved by r²SCAN's step from its k-point to the true top, and the gap of 1.0 eV is HSE06's by our DFT code.", "As the Fermi level rises through the gap, the defect's charge goes from 0 to −1. (0/−1) is shallow: no deeper state of its hole was found, and a hydrogen-like model with a calculated band mass of 0.5 free-electron masses binds it by roughly 0.047 eV. No positive state was found to be stable in the gap.", "Counting from the valence-band top, the study from r²SCAN's energies, in the same gap, has (0/−1) shallow, about 0.047 eV from the valence-band top by a hydrogen-like model.", "At a charge of −1, it has 4 Si at 2.51 Å, where Ge had 4 Si at 2.39 Å.", "The remaining notes are on the crystal's structure and ground state.", "At its size, the gap in r²SCAN is typically 20 to 40% too narrow, by our tests, and can be under half the real one."]}, "run_times": {"this_property": ["Our DFT code, r²SCAN single point (8 atoms, 54 k-points): 7 s on 4 vCPUs (Intel Xeon Platinum 8259CL).", "Our DFT code, HSE06 single point with band energies (8 atoms, 5×5×5 k-mesh, bands at 1 k-point): 12 s on 16 vCPUs (AMD EPYC).", "Our DFT code, r²SCAN single point with band energies (8 atoms, 108 k-points, bands at 4 k-points): 5 s on 4 vCPUs (AMD EPYC).", "Our DFT code, r²SCAN DFPT Γ-point phonons, permittivity and Born charges with their ground state (8 atoms, 256 k-points, further k-points of its own for the field's response): 77 s on 4 vCPUs (Intel Xeon 6975P-C).", "pydefect, finite-size charge corrections, 17 runs: 2 to 3 s each on 4 vCPUs (AMD EPYC), summing to 41 s.", "Its runs, timed or not, include those on the perfect crystal, and the semilocal search for the defect's structures."]}}